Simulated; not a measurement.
{"formula": "RbTbCdTe3", "space_group": "Cmcm", "property": "dielectric response", "method": {"name": "r²SCAN perturbation theory for the field, and r²SCAN+rVV10 finite displacements for the vibrations, at 0 K", "program": "our DFT code", "known_error": "In our tests against measurements, in r²SCAN, electronic permittivities of main-group and closed-shell compounds were typically 4% too high (65 crystals), and static ones under 20 were 4% off (85, mostly measured at room temperature), but no tested crystal had 4f in the core without being an oxide."}, "notes": ["The indices and the reflectance, at normal incidence, hold well below the gap and above the vibrations, and the polarisability is by Clausius and Mossotti's relation. A single permittivity is a mean over directions, and the single index and the reflectance follow from the mean electronic permittivity. The principal indices are listed lowest first, and the birefringence is their spread.", "Tensors have x along a and y in the plane of a and b, and a Born tensor is that of the atom at its site's listed position, with a row for each direction of the field. An element's sites are numbered in the structure's order.", "The listed frequencies are harmonic, at Γ and transverse, with each degenerate set given once. Stability away from Γ wasn't calculated.", "The values leave out spin–orbit coupling.", "The remaining notes are on the crystal's structure and ground state.", "Tb is calculated as trivalent, with its 4f electrons held in the core, so their moment and levels are left out. Its PAW file is pslibrary's, regenerated with an added f projector that was set by agreement with VASP.", "The gap in r²SCAN+rVV10 is typically 20 to 30% too narrow, by our tests.", "With spin–orbit coupling a gap in r²SCAN+rVV10 is usually too narrow, so it needn't be nearer the real one than the gap without.", "The ground state's values with spin–orbit coupling are our DFT code's without it, plus the changes that VASP finds in r²SCAN, since our DFT code can't add it with our PAW files that hold 4f electrons in the core."], "caution": "The crystal's structure or ground state is in some doubt; see the notes after the results.", "values": {"static_permittivity": 12.3, "electronic_permittivity": 6.23, "ionic_permittivity": 6.06, "refractive_index": 2.5, "principal_refractive_indices": [2.223, 2.613, 2.631], "birefringence": 0.408, "reflectance_below_the_gap": 0.183, "electronic_polarisability_Å3_per_formula_unit": 32.0, "static_permittivity_tensor": [[14.4, 0, 0], [0, 7.41, 0], [0, 0, 15.0]], "electronic_permittivity_tensor": [[6.83, 0, 0], [0, 4.94, 0], [0, 0, 6.92]], "born_charges_e": [{"site": "Rb", "mean": 1.38, "tensor": [[1.09, 0, 0], [0, 1.76, 0], [0, 0, 1.3]]}, {"site": "Tb", "mean": 3.59, "tensor": [[4.66, 0, 0], [0, 1.75, 0.38], [0, 0.2, 4.35]]}, {"site": "Cd", "mean": 1.54, "tensor": [[1.84, 0, 0], [0, 0.79, 0], [0, 0, 1.97]]}, {"site": "Te1", "mean": -2.2, "tensor": [[-2.22, 0, 0], [0, -1.19, 0], [0, 0, -3.2]]}, {"site": "Te2", "mean": -2.15, "tensor": [[-2.69, 0, 0], [0, -1.55, 0.08], [0, 0.1, -2.21]]}], "infrared_active_frequencies_cm-1": [27, 53, 55, 59, 68, 68, 79, 92, 97, 104, 121, 122, 132, 133, 165, 168], "permittivity_that_each_adds": [0.01, 0.01, 0.03, 0.19, 0.53, 0.0, 0.56, 0.0, 2.26, 1.89, 0.01, 0.02, 0.26, 0.09, 0.11, 0.07], "other_optical_frequencies_cm-1": [39, 40, 43, 52, 58, 66, 75, 86, 90, 96, 99, 109, 121, 127, 131, 145, 166], "highest_polar_longitudinal_frequency_cm-1": 173}, "structure": {"cell": {"a": 4.488, "b": 15.999, "c": 11.753}, "sites": [["Rb", "4c", 0, 0.2484, 0.25], ["Tb", "4a", 0, 0, 0], ["Cd", "4c", 0, 0.5389, 0.25], ["Te", "4c", 0, 0.9289, 0.25], ["Te", "8f", 0, 0.3695, 0.5484]], "relaxed_in": "r²SCAN+rVV10", "starting_structure": "a calculated one from the Open Quantum Materials Database"}, "ground_state": {"method": "r²SCAN+rVV10", "program": "our DFT code", "energy_above_hull_meV_per_atom": 0, "magnetic_order_without_4f_moments": "none"}, "notes_on_the_results": {"notes": ["Of the 6.06 that the ions add to the mean permittivity, 2.26 comes from the vibration at 97 cm⁻¹ (kinetic energy 54% Tb and 43% Te), 1.89 from that at 104 cm⁻¹ (54% Te and 37% Tb) and 0.56 from that at 79 cm⁻¹ (84% Rb and 11% Te). The lowest vibration that adds 0.1 or more is at 59 cm⁻¹ (58% Rb, 25% Te and 18% Tb), and adds 0.19. The polar vibrations' mean frequency, weighted by what each adds and taken over inverse squares, is 92 cm⁻¹.", "The lowest optical vibration's kinetic energy is 45% Te, 32% Tb and 22% Rb, and the highest one's 47% Cd, 42% Te and 11% Tb.", "The structure's symmetry forbids piezoelectricity.", "The remaining notes are on the crystal's structure and ground state.", "The ground state's band edges weren't searched for again with spin–orbit coupling, so its gap with that may be too wide."]}, "run_times": {"this_property": ["Our DFT code, r²SCAN+rVV10 finite-difference Γ-point phonons with their ground state (12 atoms, 48 k-points): 13 min on 4 vCPUs (AMD EPYC).", "Our DFT code, r²SCAN DFPT permittivity and Born charges with their ground state (12 atoms, 48 k-points, 256-point k-mesh for the field's response in a reduced basis): 1.9 min on one H100 GPU.", "Together these used 52 vCPU-minutes and 1.9 min of an H100."]}}